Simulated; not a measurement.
{"formula": "C2H4N5NaO6", "space_group": "C2/c", "property": "effective masses", "method": {"name": "r²SCAN+rVV10 without spin–orbit coupling or phonons, as the bare bands' conductivity masses, averaged over each edge's carriers at 300 K", "program": "The DFT code and BoltzTraP2 26.3.1"}, "notes": ["A carrier's mass is the harmonic mean over directions.", "The distance to the next band is the least at one k-point, among the states within 0.1 eV of the edge.", "A density-of-states mass gives the effective density of states at 300 K, and can lie under the conductivity mass where a band isn't parabolic.", "Coordinates of k are in the reciprocal axes of the conventional cell.", "The remaining notes are on the crystal's structure and ground state.", "The gap in r²SCAN+rVV10 is typically 20 to 30% too narrow, by our tests."], "caution": "Some of these results are doubtful; see the notes after them.", "structure": {"cell": {"a": 15.285, "b": 8.682, "c": 6.491, "beta": 116.61}, "sites": [["Na", "4e", 0, 0.0687, 0.25], ["C", "8f", 0.0689, 0.4404, 0.2663], ["O", "8f", 0.0928, 0.1075, 0.6634], ["O", "8f", 0.1719, 0.2495, 0.2708], ["O", "8f", 0.2206, 0.4877, 0.2959], ["N", "4e", 0, 0.3417, 0.25], ["N", "8f", 0.0458, 0.4103, 0.7609], ["N", "8f", 0.1606, 0.388, 0.2799], ["H", "8f", 0.0907, 0.2139, 0.7106], ["H", "8f", 0.1607, 0.0865, 0.7012]], "relaxed_in": "r²SCAN+rVV10", "starting_structure": "a calculated one from the Materials Cloud three-dimensional crystals database, as copied in the data set Massive Atomic Diversity"}, "values": {"electron_mass_mₑ": 8.3, "electron_masses_by_direction_mₑ": {"at 5° from the normal to the bc plane": 3.4, "at 5° from c": 22, "along b": 42}, "electron_density_of_states_mass_mₑ": 12, "effective_density_of_conduction_states_at_300_K_per_cm3": 9.9e+20, "conduction_bottom_at": "near k = (0.47, 0.02, 0.39)", "distance_to_the_next_conduction_band_eV": 0.0, "hole_mass_mₑ": 16, "hole_masses_by_direction_mₑ": {"at 8° from c": 22, "across that direction": 14}, "hole_density_of_states_mass_mₑ": 11, "effective_density_of_valence_states_at_300_K_per_cm3": 9.7e+20, "valence_top_at": "zone-boundary point k = (1, 0, 0)", "distance_to_the_next_valence_band_eV": 0.0}, "ground_state": {"method": "r²SCAN+rVV10", "program": "dft", "energy_above_hull_meV_per_atom": 491, "magnetic_order": "none"}, "notes_on_the_results": {"notes": ["HSE06 puts the valence top near k = (0.47, 0.02, 0.39), so the holes' masses may differ from these."], "on_the_method": {"known_error": "We have no test on bands as narrow as its electrons' and holes', whose masses depend strongly on the functional, and whose real carriers often hop as small polarons."}}, "run_times": {"this_property": ["r²SCAN+rVV10 single point with band energies, 7 runs (36 atoms, 24 k-points): from 6 s (bands at 1 k-point) to 28 s (bands at 320 k-points) on 16 vCPUs (AMD EPYC), summing to 2.1 min.", "BoltzTraP2, band interpolation and Boltzmann transport (36 atoms, 15 bands, 648 irreducible k-points): 25 s on 4 vCPUs (AMD EPYC).", "Together these used 36 vCPU-minutes."]}}